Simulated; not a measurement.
{"material": "amorphous SiO₂/largely crystalline HfO₂ with an oxide layer of P, at 3.6×10¹⁴ cations/cm²", "family": "thinner and thicker dipole layers between amorphous silica and largely crystalline hafnia", "design": {"dopant": "P", "codopant": null, "share": 50, "cations": 4}, "added_cations_1e14_per_cm2": {"P": 3.63}, "method": "Learned potentials made this structure. NEP89 quenched the two films, and PET-MAD relaxed them, and then, with every mass set to 25 u, melted the middle of the stack at 5000 K, held it at 3200 K for 4.5 ps, cooled it to 1400 K in 9 ps and then to 100 K, and relaxed it. r²SCAN at 500 eV (PAW, Γ point, dipole correction) then relaxed it for up to 12 steps, towards 0.12 eV/Å. Atoms tagged 0 stayed where the potentials put them, and those tagged 2 moved as one body. The undoped stacks' and crystalline oxides' values were calculated beforehand in the DFT code, with the same PAW files. A threshold shift is the vacuum step of a blank, which is the same stack with a layer of HfO₂, less this stack's. In trials with P alone, at eight cations a cell, no chain of bonds joined the silica to the hafnia in 3 of 16 cells. The shift of such a cell is that of two separate faces with the oxide between them, and not of a bonded gate stack. The blank's layer has as many cations as this one. What HSE06 adds to the blank is taken from a blank with eight. No cell was tested for whether bonds still join the silica to the hafnia.", "check_against_measurements": "At this dose the method failed its check. With La, Al and Y, mean shifts from the blank were 0.165 V off, where predicting no shift gives 0.166, though the three came out in the measured order. From the stack with no layer, which wasn't the check's zero, they were 0.05 V off. The measured values were interpolated or scaled from other doses, and the other elements and quantities are unchecked at this one. No measured shift was compared for P.", "limits": "There is no silicon channel, gate metal or fixed charge, and the layer was put at the interface by hand. The potentials have no explicit long-range electrostatics. PET-MAD's energies favour large dipoles more than r²SCAN's do, so it probably exaggerates differences between layers. The slab's free faces can set its gap. The melt's height is fixed by an assumed volume for each oxide, which the added thickness mostly repeats.", "note": "This is one small glass. Its step scatters from glass to glass by 0.6 to 1.2 V, depending on the layer, so only the mean of many is a prediction. A state's shares are as the DFT code divides it among the atoms, and another division would give other shares.", "zero_of_the_shifts": "The blank only adds HfO₂ to HfO₂, which should shift nothing, yet its vacuum step lies 0.21 ± 0.05 V from that of the stack with no layer, for an unknown cause. So the zero of these shifts is unsure by about that much, and those from the blank were mostly more negative than the measured ones.", "threshold_shift_of_all_cells_V": {"mean": -0.43, "standard_error": 0.091, "cells": 123, "mean_from_the_stack_with_no_layer": -0.207}, "r2SCAN": {"vacuum_step_hafnia_less_silica_eV": 0.193, "slab_gap_eV": 3.512, "highest_filled_state_shares": {"O": 0.96, "Si": 0.0, "Hf": 0.04, "P": 0.0}, "lowest_empty_state_shares": {"O": 0.38, "Si": 0.0, "Hf": 0.61, "P": 0.01}, "threshold_shift_V": -1.806, "largest_force_left_eV_per_angstrom": 0.115, "dopants": {"P": {"effective_coordination_number": 3.95, "oxygen_bond_angstrom": 1.535, "share_of_its_oxygens_on_Si": 0.19, "share_of_its_oxygens_on_Hf": 0.81}}, "Si_O_Si_bridges": 45, "oxygens_on_one_Si": 6, "O_O_bonds": 0}, "structure_from_the_learned_potentials": {"cell_angstrom": [10.5, 10.5, 28.0], "elements": "O O O O O O Si O O O O Si O Si O O O O O O Si Si O O O Si O O Si Si O O Si O O O Si Si O O O Si O Si O Si O O O O O Si Si Si O O Si Si O Si O Si O Si O O O Si O O O Si O Hf Hf O O Hf O Hf Hf O O Hf O O Hf O O O O O Hf Hf Hf O O O O O O Hf O Hf O O O Hf O Hf O Hf Hf Hf O O Hf O O O O O O Hf O O O O O O O O Hf O O O Hf Hf O O Hf Hf O O O O O P O O P O O O P O O P", "tags": "01110010100100101010101110010100001011001011010001100111001001001101110112221122112222222111111122212222122211122111112121111222112112212122211111111111111111", "positions_angstrom": [[5.513, 0.102, 5.404], [9.737, 0.751, 9.818], [10.051, 6.596, 12.104], [6.318, 7.076, 10.161], [1.048, 9.253, 6.168], [4.401, 6.578, 8.292], [4.326, 3.373, 9.479], [0.268, 1.223, 5.363], [5.773, 0.791, 12.612], [9.171, 1.807, 7.349], [7.974, 6.078, 5.235], [4.943, 2.043, 13.218], [6.774, 4.021, 6.213], [9.333, 6.546, 7.977], [5.281, 0.047, 16.739], [2.059, 8.61, 8.482], [9.455, 8.92, 10.915], [5.366, 3.629, 8.295], [9.58, 6.689, 9.571], [2.837, 3.448, 8.855], [5.134, 7.652, 9.211], [8.251, 4.642, 6.014], [4.63, 4.608, 10.467], [7.619, 9.643, 17.134], [5.636, 3.394, 12.542], [6.03, 10.327, 8.418], [4.247, 4.987, 6.25], [6.334, 0.044, 10.0], [10.263, 1.562, 8.502], [2.494, 8.805, 10.026], [8.074, 7.434, 7.422], [4.642, 2.486, 5.996], [9.298, 1.867, 5.729], [9.106, 3.44, 5.292], [10.338, 0.446, 12.567], [2.879, 0.58, 5.903], [6.51, 10.326, 11.605], [1.842, 4.854, 12.375], [4.71, 0.629, 7.878], [7.489, 8.835, 5.308], [3.454, 1.545, 12.709], [4.408, 0.924, 6.288], [1.322, 7.945, 10.746], [3.036, 1.3, 11.162], [7.22, 0.104, 7.365], [4.762, 4.668, 12.071], [5.75, 8.758, 8.181], [9.016, 5.047, 7.403], [2.831, 7.26, 6.347], [1.719, 2.184, 10.882], [2.637, 10.297, 10.664], [1.318, 0.357, 6.284], [1.547, 7.996, 7.074], [1.529, 3.413, 9.843], [3.323, 4.302, 12.689], [1.441, 4.746, 10.788], [7.268, 7.373, 5.989], [4.265, 6.544, 6.67], [6.203, 8.806, 12.082], [5.257, 3.793, 6.682], [1.049, 0.831, 7.82], [6.289, 7.219, 11.775], [5.643, 7.14, 6.028], [7.098, 10.354, 5.753], [4.287, 1.954, 10.298], [3.994, 8.217, 10.225], [0.276, 7.023, 7.357], [9.544, 0.006, 11.244], [5.209, 6.195, 12.394], [0.21, 3.062, 8.997], [8.124, 0.929, 5.091], [10.268, 7.537, 10.766], [5.102, 2.307, 14.785], [0.37, 1.891, 22.478], [0.37, 7.146, 22.476], [5.623, 3.044, 22.9], [2.673, 2.112, 18.515], [5.008, 6.777, 16.241], [9.124, 8.296, 22.901], [9.121, 9.731, 21.372], [9.845, 10.123, 17.582], [9.012, 9.508, 19.241], [2.115, 8.294, 22.902], [7.37, 7.148, 22.481], [7.37, 0.642, 20.892], [3.869, 0.642, 20.89], [2.12, 4.48, 21.38], [5.621, 8.296, 22.909], [9.121, 5.854, 22.85], [6.025, 8.488, 15.547], [1.915, 4.532, 19.129], [10.499, 4.9, 17.108], [3.826, 3.879, 18.734], [8.96, 0.795, 14.065], [7.268, 8.481, 18.851], [9.269, 4.506, 19.271], [7.374, 3.368, 21.085], [3.87, 5.893, 20.894], [0.373, 5.885, 20.897], [5.635, 4.55, 19.343], [0.372, 3.359, 21.087], [3.87, 7.144, 22.481], [5.617, 0.604, 22.846], [2.119, 9.729, 21.371], [1.135, 6.405, 15.043], [0.37, 8.609, 21.078], [2.123, 5.852, 22.851], [5.622, 4.485, 21.375], [1.188, 2.94, 16.13], [4.315, 0.656, 18.527], [9.849, 10.204, 15.474], [5.62, 9.732, 21.377], [9.124, 4.482, 21.379], [7.425, 5.199, 18.683], [1.33, 9.39, 16.973], [5.663, 9.736, 19.251], [10.449, 4.117, 15.124], [8.612, 6.918, 18.926], [2.118, 3.041, 22.908], [2.109, 6.453, 12.73], [3.871, 3.367, 21.09], [7.349, 4.025, 17.118], [1.589, 7.525, 18.698], [10.472, 6.215, 18.62], [9.972, 7.737, 17.031], [9.119, 0.601, 22.845], [3.871, 8.616, 21.092], [0.37, 0.635, 20.893], [9.214, 2.579, 14.649], [10.133, 1.442, 18.022], [7.369, 5.894, 20.897], [5.924, 5.387, 15.242], [0.152, 8.295, 15.333], [9.121, 3.044, 22.905], [5.618, 5.854, 22.849], [1.862, 8.514, 14.143], [7.371, 1.898, 22.474], [0.825, 3.027, 18.024], [7.369, 8.616, 21.09], [2.119, 0.599, 22.843], [3.869, 1.894, 22.476], [5.672, 3.66, 16.166], [6.299, 6.927, 17.906], [9.157, 8.026, 13.936], [8.052, 0.292, 11.942], [7.66, 6.663, 12.44], [5.071, 2.413, 17.918], [2.324, 8.618, 17.936], [3.505, 8.06, 17.176], [9.063, 5.54, 14.201], [2.264, 7.036, 14.158], [0.835, 4.151, 13.362], [2.734, 9.758, 18.908], [4.199, 4.865, 17.043], [6.464, 9.862, 16.047], [7.157, 0.193, 14.959], [3.637, 6.784, 14.695], [8.97, 6.672, 13.238]]}, "structure_after_r2SCAN": {"cell_angstrom": [10.5, 10.5, 28.0], "elements": "O O O O O O Si O O O O Si O Si O O O O O O Si Si O O O Si O O Si Si O O Si O O O Si Si O O O Si O Si O Si O O O O O Si Si Si O O Si Si O Si O Si O Si O O O Si O O O Si O Hf Hf O O Hf O Hf Hf O O Hf O O Hf O O O O O Hf Hf Hf O O O O O O Hf O Hf O O O Hf O Hf O Hf Hf Hf O O Hf O O O O O O Hf O O O O O O O O Hf O O O Hf Hf O O Hf Hf O O O O O P O O P O O O P O O P", "tags": "01110010100100101010101110010100001011001011010001100111001001001101110112221122112222222111111122212222122211122111112121111222112112212122211111111111111111", "positions_angstrom": [[5.513, 0.102, 5.404], [9.727, 0.74, 9.8], [10.06, 6.564, 12.084], [6.317, 7.059, 10.143], [1.048, 9.253, 6.168], [4.401, 6.578, 8.292], [4.325, 3.366, 9.48], [0.268, 1.223, 5.363], [5.758, 0.766, 12.58], [9.171, 1.807, 7.349], [7.974, 6.078, 5.235], [4.936, 2.016, 13.2], [6.774, 4.021, 6.213], [9.333, 6.546, 7.977], [5.287, 0.028, 16.669], [2.059, 8.61, 8.482], [9.445, 8.898, 10.877], [5.366, 3.629, 8.295], [9.578, 6.666, 9.565], [2.837, 3.448, 8.855], [5.134, 7.651, 9.212], [8.251, 4.642, 6.014], [4.636, 4.598, 10.462], [7.61, 9.592, 17.068], [5.634, 3.361, 12.518], [6.03, 10.327, 8.418], [4.247, 4.987, 6.25], [6.34, 0.04, 9.991], [10.263, 1.562, 8.502], [2.49, 8.792, 10.029], [8.074, 7.434, 7.422], [4.642, 2.486, 5.996], [9.298, 1.867, 5.729], [9.106, 3.44, 5.292], [10.349, 0.405, 12.537], [2.879, 0.58, 5.903], [6.514, 10.304, 11.594], [1.844, 4.825, 12.356], [4.71, 0.629, 7.878], [7.489, 8.835, 5.308], [3.444, 1.519, 12.696], [4.408, 0.924, 6.288], [1.318, 7.928, 10.734], [3.032, 1.285, 11.151], [7.22, 0.104, 7.365], [4.768, 4.648, 12.07], [5.75, 8.758, 8.181], [9.016, 5.047, 7.403], [2.831, 7.26, 6.347], [1.714, 2.164, 10.858], [2.626, 10.286, 10.647], [1.318, 0.357, 6.284], [1.547, 7.996, 7.074], [1.528, 3.403, 9.835], [3.326, 4.269, 12.67], [1.446, 4.735, 10.767], [7.268, 7.373, 5.989], [4.265, 6.544, 6.67], [6.221, 8.78, 12.061], [5.257, 3.793, 6.682], [1.049, 0.831, 7.82], [6.299, 7.193, 11.76], [5.643, 7.14, 6.028], [7.098, 10.354, 5.753], [4.281, 1.942, 10.284], [3.992, 8.213, 10.222], [0.276, 7.023, 7.357], [9.543, -0.02, 11.223], [5.217, 6.176, 12.378], [0.207, 3.061, 8.986], [8.124, 0.929, 5.091], [10.265, 7.516, 10.761], [5.092, 2.272, 14.76], [0.362, 1.87, 22.405], [0.363, 7.125, 22.403], [5.615, 3.023, 22.827], [2.649, 2.093, 18.451], [5.001, 6.74, 16.205], [9.116, 8.275, 22.828], [9.114, 9.71, 21.3], [9.812, 10.154, 17.534], [9.018, 9.462, 19.165], [2.108, 8.273, 22.83], [7.362, 7.126, 22.408], [7.362, 0.621, 20.819], [3.862, 0.621, 20.817], [2.113, 4.459, 21.307], [5.613, 8.274, 22.836], [9.113, 5.832, 22.777], [6.002, 8.453, 15.482], [1.892, 4.522, 19.05], [10.505, 4.834, 17.044], [3.814, 3.859, 18.685], [8.962, 0.759, 14.038], [7.275, 8.436, 18.799], [9.272, 4.466, 19.195], [7.366, 3.347, 21.012], [3.863, 5.872, 20.822], [0.366, 5.864, 20.824], [5.635, 4.511, 19.269], [0.364, 3.338, 21.014], [3.862, 7.123, 22.408], [5.61, 0.583, 22.774], [2.112, 9.708, 21.298], [1.129, 6.355, 14.994], [0.363, 8.588, 21.005], [2.116, 5.831, 22.778], [5.614, 4.464, 21.302], [1.167, 2.843, 16.062], [4.322, 0.62, 18.468], [9.842, 10.169, 15.427], [5.612, 9.711, 21.304], [9.116, 4.461, 21.306], [7.424, 5.163, 18.622], [1.285, 9.37, 16.943], [5.662, 9.707, 19.175], [10.455, 4.066, 15.097], [8.62, 6.877, 18.865], [2.111, 3.02, 22.835], [2.11, 6.421, 12.691], [3.863, 3.346, 21.017], [7.356, 3.996, 17.045], [1.585, 7.508, 18.664], [10.483, 6.165, 18.567], [9.996, 7.617, 16.962], [9.112, 0.58, 22.772], [3.864, 8.594, 21.019], [0.362, 0.614, 20.82], [9.196, 2.536, 14.621], [10.056, 1.46, 17.975], [7.362, 5.873, 20.824], [5.904, 5.36, 15.184], [0.157, 8.269, 15.316], [9.113, 3.022, 22.832], [5.611, 5.832, 22.776], [1.861, 8.474, 14.104], [7.363, 1.877, 22.401], [0.823, 2.99, 17.967], [7.362, 8.595, 21.017], [2.111, 0.578, 22.77], [3.862, 1.873, 22.403], [5.667, 3.646, 16.133], [6.297, 6.888, 17.848], [9.15, 7.965, 13.919], [8.054, 0.269, 11.913], [7.678, 6.626, 12.377], [5.045, 2.395, 17.858], [2.303, 8.591, 17.881], [3.463, 8.035, 17.09], [9.041, 5.459, 14.132], [2.259, 6.998, 14.123], [0.834, 4.106, 13.322], [2.738, 9.737, 18.829], [4.196, 4.867, 17.006], [6.456, 9.821, 15.981], [7.154, 0.141, 14.885], [3.629, 6.732, 14.647], [8.969, 6.622, 13.211]]}, "run_times": ["melt and quench of 2 cells with the learned potential PET-MAD, 64 runs (158 atoms): 2,179 to 6,415 s each on 4 vCPUs (AMD EPYC, Intel Xeon).", "r²SCAN relaxation, 128 runs (158 atoms): 103 to 735 s each on 16 vCPUs (AMD EPYC, Intel Xeon).", "HSE06 single point, 4 runs (158 atoms): 361 to 470 s each on 16 vCPUs (AMD EPYC)."]}